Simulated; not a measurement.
{"formula": "Mg2PdSn", "space_group": "P6_3/mmc", "property": "plasma frequency and Fermi velocity", "method": {"name": "r²SCAN", "program": "The DFT code and BoltzTraP2 26.3.1", "known_error": "In our tests on 28 metals, its plasma frequencies missed the measured ones by 13% in the median and were mostly too high, most of all in the magnets Fe and FeSn, at 1.7 and 2.6 times the measured."}, "notes": ["BoltzTraP2 interpolated the bands from 640 irreducible k-points. The sums over the Fermi surface are at 300 K, without spin–orbit coupling. The plasma frequency is Drude's, unscreened. All electrons are taken to have one mean free path λ, which isn't calculated. Correlations that make electrons heavier are left out."], "values": {"plasma_frequency_eV": 4.71, "rms_fermi_velocity_1e5_m_per_s": 8.73, "resistivity_times_mean_free_path_1e-16_ohm_m2": 21.0, "lowest_plasma_frequency_eV": 2.64, "highest_plasma_frequency_eV": 5.45, "resistivity_times_mean_free_path_along_best_axis_1e-16_ohm_m2": 16.0, "resistivity_times_mean_free_path_along_worst_axis_1e-16_ohm_m2": 55.6}, "structure": {"cell": {"a": 4.618, "c": 8.534}, "sites": [["Mg", "4f", "1/3", "2/3", 0.5767], ["Pd", "2c", "1/3", "2/3", 0.25], ["Sn", "2b", 0, 0, 0.25]], "relaxed_in": "r²SCAN", "starting_structure": "a calculated one from the Alexandria database"}, "ground_state": {"method": "r²SCAN", "program": "dft", "energy_above_hull_meV_per_atom": 33, "magnetic_order": "none"}, "notes_on_the_results": {"notes": ["The plasma frequency is 5.45 eV in the ab plane and 2.64 along c, with a root mean square of 4.71. On their own k-mesh, these sums have 0.22 states per eV and atom at the Fermi level.", "The resistivity times λ is 16.0 × 10⁻¹⁶ Ω m² in the ab plane and 55.6 along c, with a harmonic mean of 21.0."]}, "run_times": {"this_property": ["r²SCAN single point with band energies, 2 runs (8 atoms, 405 k-points): 14 s (bands at 56 k-points) and 18 s (bands at 120 k-points) on 4 vCPUs (AMD EPYC).", "r²SCAN single point with band energies, 5 runs (8 atoms, 405 k-points): from 6 s (bands at 264 k-points) to 10 s (bands at 640 k-points) on 16 vCPUs (AMD EPYC), summing to 42 s.", "BoltzTraP2, band interpolation and Boltzmann transport, 4 runs (8 atoms, 6 bands): from 11 s (56 irreducible k-points) to 16 s (640 irreducible k-points) on 4 vCPUs (AMD EPYC), summing to 50 s.", "Together these used 17 vCPU-minutes."]}}